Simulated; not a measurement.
{"material": "amorphous Si₀.₇La₀.₃O₁.₈₅ on 4H-SiC", "family": "amorphous insulators on GaN and silicon carbide", "design": {"channel": "4H-SiC", "host": "Si", "guest": "La", "share": 0.3, "nitrogen": 0}, "what": "one periodic stack of amorphous Si₀.₇La₀.₃O₁.₈₅ and 4H-SiC(0001), with two interfaces", "formula": "La10C120H24O75Si144", "method": "Quenched from the melt with the learned potential PET-MAD, and partly relaxed in r²SCAN with the channel's inner planes held. The barriers use this stack's line-up, HSE06 edges for the channel, and dielectric-dependent PBE0 edges for the vibrating glass. The channel is two mirrored halves, whose backs are capped with hydrogen and face each other across a gap.", "check_against_measurements": {"summary": "Barriers for holes were compared with 18 photoemission values from three groups, mostly of simple oxides on GaN. A change of insulator within one group's values was 0.63 eV off, against 1.03 eV for predicting no change, but among the metal oxides alone it was hardly better than predicting no change. Barriers for electrons failed the same check (1.6 eV off, no better than no change), and oxynitrides, the interface's own dipole and the other properties are unchecked.", "properties": {"barrier for holes": {"bar": "missed, with an error in a change of 0.63 eV, where 0.5 was allowed and predicting no change gives 1.03", "least_change_taken_as_resolved": "0.65 eV"}}, "failed": {"barrier for electrons": "an error in a change of 1.63 eV, against a bar of 0.50 and 1.60 for predicting no change"}}, "known_limit": "Against 12 measured cases on GaN and SiC, ten of this method's conduction edges were within about 0.8 eV, as often high as low. MgO's was about 3 eV too low, and that of an oxide of Al and Ti 1.5 eV too high. So a change in the barrier for electrons between insulators was no better than predicting none.", "caveats": ["By our own rule, a cell is partly crystallised if its cations' strongest Bragg peak is over half a perfect crystal's. Glassy ones have 0.15 to 0.4 of it, and some lie between.", "The hybrid's gaps of these glasses can miss those of real films by about 2 eV either way. Silica's is 9.9 eV against a measured 8.9 (Afanas'ev and Stesmans, 2000), and MgO's barriers on GaN are 2.3 eV for holes and 0.1 for electrons, against a measured 1.2 and 2.8 (Supardan and colleagues, 2019)."], "against_photoemission": "This very pair wasn't compared. In the check's SiO₂ on 4H-SiC, the insulator's conduction edge over the channel's valence edge is 0.13 eV above one group's measured value, and the barrier for holes is 0.88 eV above one group's measured value. This design may miss by another amount.", "quench_ps": 13.8, "partly_crystallised": false, "strongest_bragg_peak_of_the_cations": 0.211, "barriers_ev": {"electrons": 2.108, "holes": 2.656}, "r2scan_gap_at_one_k_point_ev": 2.918, "largest_force_left_ev_angstrom": 0.063, "structure_from_learned_potential": {"lattice_angstrom": [[9.228, 5.328, 0.0], [-9.228, 5.328, 0.0], [0.0, 0.0, 45.463]], "sites_fractional": [["Si", 0.0029, 0.5036, 0.601], ["Si", 0.1666, 0.834, 0.6026], ["Si", 0.0003, 0.0021, 0.601], ["Si", 0.1683, 0.3404, 0.6033], ["Si", 0.3354, 0.6691, 0.6014], ["Si", 0.3351, 0.1676, 0.6018], ["Si", 0.4995, 0.4951, 0.6045], ["Si", 0.6704, 0.838, 0.6039], ["Si", 0.4985, 0.0039, 0.605], ["Si", 0.6632, 0.3382, 0.6024], ["Si", 0.8384, 0.6716, 0.6056], ["Si", 0.8343, 0.1696, 0.6017], ["C", 0.1687, 0.6687, 0.5878], ["C", 0.3341, 0.0009, 0.589], ["C", 0.1678, 0.1712, 0.59], ["C", 0.3366, 0.5017, 0.5891], ["C", 0.5032, 0.8382, 0.5907], ["C", 0.4986, 0.3339, 0.5875], ["C", 0.667, 0.6675, 0.5918], ["C", 0.8332, 0.0019, 0.588], ["C", 0.6662, 0.1698, 0.5903], ["C", 0.8345, 0.5032, 0.5899], ["C", 0.0002, 0.8357, 0.5888], ["C", 0.0006, 0.3351, 0.5885], ["Si", 0.1669, 0.667, 0.5469], ["Si", 0.3338, 0.0001, 0.5475], ["Si", 0.1671, 0.1678, 0.5475], ["Si", 0.3341, 0.4999, 0.5475], ["Si", 0.5007, 0.8345, 0.5479], ["Si", 0.4997, 0.3336, 0.5469], ["Si", 0.6667, 0.6667, 0.5486], ["Si", 0.8329, 0.9997, 0.5469], ["Si", 0.666, 0.167, 0.5478], ["Si", 0.8334, 0.5009, 0.5477], ["Si", 0.9995, 0.8332, 0.5474], ["Si", 0.0002, 0.3335, 0.547], ["C", 0.1667, 0.5, 0.5337], ["C", 0.3333, 0.8333, 0.5337], ["C", 0.1667, 1.0, 0.5337], ["C", 0.3333, 0.3333, 0.5337], ["C", 0.5, 0.6667, 0.5337], ["C", 0.5, 0.1667, 0.5337], ["C", 0.6667, 0.5, 0.5337], ["C", 0.8333, 0.8333, 0.5337], ["C", 0.6667, 1.0, 0.5337], ["C", 0.8333, 0.3333, 0.5337], ["C", 0.0, 0.6667, 0.5337], ["C", 0.0, 0.1667, 0.5337], ["Si", 0.1667, 0.5, 0.492], ["Si", 0.3333, 0.8333, 0.492], ["Si", 0.1667, 1.0, 0.492], ["Si", 0.3333, 0.3333, 0.492], ["Si", 0.5, 0.6667, 0.492], ["Si", 0.5, 0.1667, 0.492], ["Si", 0.6667, 0.5, 0.492], ["Si", 0.8333, 0.8333, 0.492], ["Si", 0.6667, 1.0, 0.492], ["Si", 0.8333, 0.3333, 0.492], ["Si", 0.0, 0.6667, 0.492], ["Si", 0.0, 0.1667, 0.492], ["C", 0.1667, 0.6667, 0.4781], ["C", 0.3333, 0.0, 0.4781], ["C", 0.1667, 0.1667, 0.4781], ["C", 0.3333, 0.5, 0.4781], ["C", 0.5, 0.8333, 0.4781], ["C", 0.5, 0.3333, 0.4781], ["C", 0.6667, 0.6667, 0.4781], ["C", 0.8333, 0.0, 0.4781], ["C", 0.6667, 0.1667, 0.4781], ["C", 0.8333, 0.5, 0.4781], ["C", 0.0, 0.8333, 0.4781], ["C", 0.0, 0.3333, 0.4781], ["Si", 0.1667, 0.6667, 0.4366], ["Si", 0.3333, 0.0, 0.4366], ["Si", 0.1667, 0.1667, 0.4366], ["Si", 0.3333, 0.5, 0.4366], ["Si", 0.5, 0.8333, 0.4366], ["Si", 0.5, 0.3333, 0.4366], ["Si", 0.6667, 0.6667, 0.4366], ["Si", 0.8333, 0.0, 0.4366], ["Si", 0.6667, 0.1667, 0.4366], ["Si", 0.8333, 0.5, 0.4366], ["Si", 0.0, 0.8333, 0.4366], ["Si", 0.0, 0.3333, 0.4366], ["C", 1.0, 0.5, 0.4229], ["C", 0.1667, 0.8333, 0.4229], ["C", 0.0, 0.0, 0.4229], ["C", 0.1667, 0.3333, 0.4229], ["C", 0.3333, 0.6667, 0.4229], ["C", 0.3333, 0.1667, 0.4229], ["C", 0.5, 0.5, 0.4229], ["C", 0.6667, 0.8333, 0.4229], ["C", 0.5, 1.0, 0.4229], ["C", 0.6667, 0.3333, 0.4229], ["C", 0.8333, 0.6667, 0.4229], ["C", 0.8333, 0.1667, 0.4229], ["Si", 1.0, 0.5, 0.3813], ["Si", 0.1667, 0.8333, 0.3813], ["Si", 0.0, 0.0, 0.3813], ["Si", 0.1667, 0.3333, 0.3813], ["Si", 0.3333, 0.6667, 0.3813], ["Si", 0.3333, 0.1667, 0.3813], ["Si", 0.5, 0.5, 0.3813], ["Si", 0.6667, 0.8333, 0.3813], ["Si", 0.5, 1.0, 0.3813], ["Si", 0.6667, 0.3333, 0.3813], ["Si", 0.8333, 0.6667, 0.3813], ["Si", 0.8333, 0.1667, 0.3813], ["C", 0.1667, 0.6667, 0.3674], ["C", 0.3333, 0.0, 0.3674], ["C", 0.1667, 0.1667, 0.3674], ["C", 0.3333, 0.5, 0.3674], ["C", 0.5, 0.8333, 0.3674], ["C", 0.5, 0.3333, 0.3674], ["C", 0.6667, 0.6667, 0.3674], ["C", 0.8333, 0.0, 0.3674], ["C", 0.6667, 0.1667, 0.3674], ["C", 0.8333, 0.5, 0.3674], ["C", 0.0, 0.8333, 0.3674], ["C", 0.0, 0.3333, 0.3674], ["H", 0.1667, 0.6667, 0.3438], ["H", 0.3333, 0.0, 0.3438], ["H", 0.1667, 0.1667, 0.3438], ["H", 0.3333, 0.5, 0.3438], ["H", 0.5, 0.8333, 0.3438], ["H", 0.5, 0.3333, 0.3438], ["H", 0.6667, 0.6667, 0.3438], ["H", 0.8333, 0.0, 0.3438], ["H", 0.6667, 0.1667, 0.3438], ["H", 0.8333, 0.5, 0.3438], ["H", 0.0, 0.8333, 0.3438], ["H", 0.0, 0.3333, 0.3438], ["Si", 0.9984, 0.4923, 0.9987], ["Si", 0.1662, 0.8382, 0.999], ["Si", 0.9928, 0.9953, 0.0015], ["Si", 0.1658, 0.3256, 0.9985], ["Si", 0.3291, 0.6662, 0.9983], ["Si", 0.3345, 0.1648, 0.0019], ["Si", 0.4968, 0.501, 0.0006], ["Si", 0.6653, 0.8316, 0.0008], ["Si", 0.5015, 0.0005, 0.9989], ["Si", 0.6709, 0.3415, 0.9981], ["Si", 0.833, 0.6654, 0.0009], ["Si", 0.8337, 0.1617, 0.0006], ["C", 0.1637, 0.6673, 0.0119], ["C", 0.3352, 0.9982, 0.0142], ["C", 0.1647, 0.1619, 0.014], ["C", 0.3281, 0.4981, 0.0128], ["C", 0.4978, 0.8317, 0.0128], ["C", 0.5014, 0.3349, 0.0133], ["C", 0.6653, 0.6656, 0.0141], ["C", 0.8291, 0.9968, 0.0157], ["C", 0.6681, 0.1703, 0.0117], ["C", 0.835, 0.4999, 0.0139], ["C", 0.9989, 0.8323, 0.0139], ["C", 0.0011, 0.3277, 0.0136], ["Si", 0.166, 0.6669, 0.0545], ["Si", 0.3337, 0.9991, 0.0555], ["Si", 0.166, 0.1661, 0.0555], ["Si", 0.3318, 0.4997, 0.0549], ["Si", 0.4992, 0.8329, 0.055], ["Si", 0.501, 0.334, 0.0553], ["Si", 0.6664, 0.6666, 0.0556], ["Si", 0.8326, 0.9996, 0.0563], ["Si", 0.667, 0.1678, 0.0547], ["Si", 0.8336, 0.4997, 0.0552], ["Si", 0.0, 0.8329, 0.0556], ["Si", 0.0005, 0.3323, 0.0551], ["C", 0.1667, 0.5, 0.0691], ["C", 0.3333, 0.8333, 0.0691], ["C", 0.1667, 1.0, 0.0691], ["C", 0.3333, 0.3333, 0.0691], ["C", 0.5, 0.6667, 0.0691], ["C", 0.5, 0.1667, 0.0691], ["C", 0.6667, 0.5, 0.0691], ["C", 0.8333, 0.8333, 0.0691], ["C", 0.6667, 1.0, 0.0691], ["C", 0.8333, 0.3333, 0.0691], ["C", 0.0, 0.6667, 0.0691], ["C", 0.0, 0.1667, 0.0691], ["Si", 0.1667, 0.5, 0.1108], ["Si", 0.3333, 0.8333, 0.1108], ["Si", 0.1667, 1.0, 0.1108], ["Si", 0.3333, 0.3333, 0.1108], ["Si", 0.5, 0.6667, 0.1108], ["Si", 0.5, 0.1667, 0.1108], ["Si", 0.6667, 0.5, 0.1108], ["Si", 0.8333, 0.8333, 0.1108], ["Si", 0.6667, 1.0, 0.1108], ["Si", 0.8333, 0.3333, 0.1108], ["Si", 0.0, 0.6667, 0.1108], ["Si", 0.0, 0.1667, 0.1108], ["C", 0.1667, 0.6667, 0.1246], ["C", 0.3333, 0.0, 0.1246], ["C", 0.1667, 0.1667, 0.1246], ["C", 0.3333, 0.5, 0.1246], ["C", 0.5, 0.8333, 0.1246], ["C", 0.5, 0.3333, 0.1246], ["C", 0.6667, 0.6667, 0.1246], ["C", 0.8333, 0.0, 0.1246], ["C", 0.6667, 0.1667, 0.1246], ["C", 0.8333, 0.5, 0.1246], ["C", 0.0, 0.8333, 0.1246], ["C", 0.0, 0.3333, 0.1246], ["Si", 0.1667, 0.6667, 0.1662], ["Si", 0.3333, 0.0, 0.1662], ["Si", 0.1667, 0.1667, 0.1662], ["Si", 0.3333, 0.5, 0.1662], ["Si", 0.5, 0.8333, 0.1662], ["Si", 0.5, 0.3333, 0.1662], ["Si", 0.6667, 0.6667, 0.1662], ["Si", 0.8333, 0.0, 0.1662], ["Si", 0.6667, 0.1667, 0.1662], ["Si", 0.8333, 0.5, 0.1662], ["Si", 0.0, 0.8333, 0.1662], ["Si", 0.0, 0.3333, 0.1662], ["C", 1.0, 0.5, 0.1799], ["C", 0.1667, 0.8333, 0.1799], ["C", 0.0, 0.0, 0.1799], ["C", 0.1667, 0.3333, 0.1799], ["C", 0.3333, 0.6667, 0.1799], ["C", 0.3333, 0.1667, 0.1799], ["C", 0.5, 0.5, 0.1799], ["C", 0.6667, 0.8333, 0.1799], ["C", 0.5, 1.0, 0.1799], ["C", 0.6667, 0.3333, 0.1799], ["C", 0.8333, 0.6667, 0.1799], ["C", 0.8333, 0.1667, 0.1799], ["Si", 1.0, 0.5, 0.2215], ["Si", 0.1667, 0.8333, 0.2215], ["Si", 0.0, 0.0, 0.2215], ["Si", 0.1667, 0.3333, 0.2215], ["Si", 0.3333, 0.6667, 0.2215], ["Si", 0.3333, 0.1667, 0.2215], ["Si", 0.5, 0.5, 0.2215], ["Si", 0.6667, 0.8333, 0.2215], ["Si", 0.5, 1.0, 0.2215], ["Si", 0.6667, 0.3333, 0.2215], ["Si", 0.8333, 0.6667, 0.2215], ["Si", 0.8333, 0.1667, 0.2215], ["C", 0.1667, 0.6667, 0.2354], ["C", 0.3333, 0.0, 0.2354], ["C", 0.1667, 0.1667, 0.2354], ["C", 0.3333, 0.5, 0.2354], ["C", 0.5, 0.8333, 0.2354], ["C", 0.5, 0.3333, 0.2354], ["C", 0.6667, 0.6667, 0.2354], ["C", 0.8333, 0.0, 0.2354], ["C", 0.6667, 0.1667, 0.2354], ["C", 0.8333, 0.5, 0.2354], ["C", 0.0, 0.8333, 0.2354], ["C", 0.0, 0.3333, 0.2354], ["H", 0.1667, 0.6667, 0.2589], ["H", 0.3333, 0.0, 0.2589], ["H", 0.1667, 0.1667, 0.2589], ["H", 0.3333, 0.5, 0.2589], ["H", 0.5, 0.8333, 0.2589], ["H", 0.5, 0.3333, 0.2589], ["H", 0.6667, 0.6667, 0.2589], ["H", 0.8333, 0.0, 0.2589], ["H", 0.6667, 0.1667, 0.2589], ["H", 0.8333, 0.5, 0.2589], ["H", 0.0, 0.8333, 0.2589], ["H", 0.0, 0.3333, 0.2589], ["Si", 0.4742, 0.0415, 0.6756], ["O", 0.0822, 0.8051, 0.8964], ["O", 0.5068, 0.0047, 0.9631], ["O", 0.6066, 0.0521, 0.8296], ["O", 0.5278, 0.2379, 0.8108], ["O", 0.3347, 0.1568, 0.9664], ["O", 0.642, 0.349, 0.6379], ["Si", 0.2965, 0.3329, 0.7141], ["Si", 0.846, 0.0177, 0.6514], ["Si", 0.9622, 0.1104, 0.7167], ["Si", 0.5804, 0.1247, 0.8019], ["O", 0.3672, 0.5861, 0.8466], ["O", 0.6237, 0.7958, 0.82], ["O", 0.8875, 0.5411, 0.9208], ["O", 0.9471, 0.4878, 0.7667], ["O", 0.3608, 0.0267, 0.9199], ["O", 0.9854, 0.0082, 0.6376], ["O", 0.4926, 0.51, 0.9653], ["O", 0.2929, 0.7467, 0.7466], ["Si", 0.1752, 0.5202, 0.6518], ["O", 0.1675, 0.3043, 0.9624], ["O", 0.8588, 0.2631, 0.8682], ["O", 0.4899, 0.4625, 0.6403], ["O", 0.5376, 0.2208, 0.681], ["La", 0.8356, 0.4941, 0.6749], ["O", 0.3704, 0.3197, 0.6847], ["O", 0.9877, 0.4614, 0.9644], ["La", 0.0671, 0.7484, 0.7903], ["O", 0.6982, 0.8699, 0.6408], ["O", 0.1714, 0.872, 0.963], ["O", 0.6443, 0.1108, 0.9103], ["O", 0.1934, 0.956, 0.7641], ["O", 0.5624, 0.8318, 0.7576], ["O", 0.8533, 0.6758, 0.641], ["O", 0.8886, 0.3545, 0.7058], ["O", 0.0897, 0.1263, 0.7804], ["O", 0.8839, 0.4376, 0.8216], ["O", 0.5744, 0.0037, 0.6969], ["Si", 0.0521, 0.1996, 0.8082], ["La", 0.0901, 0.901, 0.6769], ["O", 0.0898, 0.2731, 0.9073], ["O", 0.058, 0.8651, 0.8272], ["Si", 0.5127, 0.276, 0.8457], ["O", 0.7062, 0.7324, 0.7201], ["La", 0.9059, 0.3033, 0.9237], ["O", 0.3608, 0.3335, 0.9205], ["O", 0.1962, 0.2899, 0.8289], ["O", 0.832, 0.1308, 0.9644], ["O", 0.4153, 0.593, 0.9164], ["Si", 0.4537, 0.6835, 0.8169], ["Si", 0.8243, 0.9793, 0.9493], ["O", 0.85, 0.1049, 0.7404], ["Si", 0.3316, 0.6776, 0.9266], ["Si", 0.4982, 0.0042, 0.927], ["O", 0.8266, 0.6611, 0.9649], ["Si", 0.4216, 0.8388, 0.7694], ["O", 0.6797, 0.8452, 0.9646], ["O", 0.3513, 0.4969, 0.7238], ["O", 0.7368, 0.2255, 0.7835], ["O", 0.4974, 0.0103, 0.641], ["Si", 0.4716, 0.309, 0.6576], ["O", 0.0194, 0.3199, 0.7931], ["O", 0.1676, 0.6155, 0.9131], ["La", 0.7183, 0.0117, 0.8672], ["O", 0.325, 0.6719, 0.9624], ["Si", 0.247, 0.0222, 0.9436], ["O", 0.8522, 0.715, 0.7637], ["O", 0.9397, 0.7029, 0.7074], ["O", 0.3668, 0.7591, 0.802], ["O", 0.1135, 0.267, 0.7103], ["O", 0.9635, 0.983, 0.9659], ["O", 0.9145, 0.0702, 0.8242], ["O", 0.4667, 0.4007, 0.8449], ["La", 0.6855, 0.2229, 0.7287], ["O", 0.0231, 0.5058, 0.6376], ["O", 0.3866, 0.1338, 0.8604], ["O", 0.1511, 0.0772, 0.9252], ["O", 0.8411, 0.1568, 0.6382], ["O", 0.1626, 0.8303, 0.6375], ["Si", 0.4783, 0.4957, 0.9299], ["O", 0.9723, 0.544, 0.8708], ["Si", 0.7588, 0.5269, 0.9421], ["Si", 0.7977, 0.652, 0.7298], ["O", 0.64, 0.5321, 0.9203], ["O", 0.3221, 0.6552, 0.6374], ["O", 0.167, 0.3699, 0.6394], ["O", 0.4425, 0.8401, 0.9149], ["O", 0.4115, 0.5288, 0.7991], ["Si", 0.8955, 0.3665, 0.7915], ["O", 0.4826, 0.014, 0.7753], ["O", 0.6754, 0.3572, 0.8602], ["O", 0.8814, 0.0307, 0.686], ["O", 0.3458, 0.1736, 0.6379], ["O", 0.0358, 0.0142, 0.7284], ["Si", 0.8429, 0.3961, 0.8562], ["O", 0.6855, 0.3737, 0.9615], ["O", 0.3006, 0.2259, 0.7397], ["O", 0.7091, 0.4775, 0.7229], ["La", 0.5108, 0.7466, 0.7082], ["Si", 0.0356, 0.6412, 0.9005], ["Si", 0.1664, 0.0809, 0.7543], ["O", 0.3128, 0.9605, 0.6879], ["La", 0.7873, 0.8918, 0.7792], ["O", 0.8266, 0.9937, 0.9148], ["Si", 0.19, 0.249, 0.9295], ["La", 0.1152, 0.4911, 0.7319], ["O", 0.182, 0.5633, 0.6851], ["Si", 0.3533, 0.4388, 0.8306], ["La", 0.1463, 0.0009, 0.8673]]}, "structure_after_r2scan": {"lattice_angstrom": [[9.228, 5.328, 0.0], [-9.228, 5.328, 0.0], [0.0, 0.0, 45.463]], "sites_fractional": [["Si", 0.0039, 0.503, 0.6016], ["Si", 0.1667, 0.8333, 0.6026], ["Si", 0.0002, 0.0012, 0.6009], ["Si", 0.1686, 0.3393, 0.6032], ["Si", 0.3355, 0.6684, 0.6012], ["Si", 0.3345, 0.1664, 0.6018], ["Si", 0.499, 0.494, 0.6045], ["Si", 0.6698, 0.8367, 0.6037], ["Si", 0.4982, 0.0027, 0.6049], ["Si", 0.6627, 0.3366, 0.6023], ["Si", 0.8383, 0.6709, 0.6057], ["Si", 0.8344, 0.1685, 0.6018], ["C", 0.1686, 0.668, 0.5879], ["C", 0.334, 0.0003, 0.5889], ["C", 0.1677, 0.1702, 0.5899], ["C", 0.3369, 0.5011, 0.5889], ["C", 0.503, 0.8375, 0.5905], ["C", 0.4983, 0.3328, 0.5875], ["C", 0.6667, 0.6665, 0.5918], ["C", 0.8332, 0.0012, 0.588], ["C", 0.6664, 0.1688, 0.5903], ["C", 0.835, 0.5021, 0.5902], ["C", 0.0002, 0.8351, 0.5888], ["C", 0.0005, 0.3343, 0.5887], ["Si", 0.1667, 0.6669, 0.547], ["Si", 0.3338, 0.9999, 0.5476], ["Si", 0.1671, 0.1677, 0.5476], ["Si", 0.3343, 0.4997, 0.5475], ["Si", 0.5007, 0.8343, 0.548], ["Si", 0.4995, 0.3333, 0.5469], ["Si", 0.6665, 0.6664, 0.5486], ["Si", 0.8329, 0.9996, 0.5469], ["Si", 0.6661, 0.1668, 0.5479], ["Si", 0.8337, 0.5006, 0.5479], ["Si", 0.9995, 0.8331, 0.5475], ["Si", 0.0001, 0.3334, 0.5472], ["C", 0.1667, 0.5, 0.5337], ["C", 0.3333, 0.8333, 0.5337], ["C", 0.1667, 1.0, 0.5337], ["C", 0.3333, 0.3333, 0.5337], ["C", 0.5, 0.6667, 0.5337], ["C", 0.5, 0.1667, 0.5337], ["C", 0.6667, 0.5, 0.5337], ["C", 0.8333, 0.8333, 0.5337], ["C", 0.6667, 1.0, 0.5337], ["C", 0.8333, 0.3333, 0.5337], ["C", 0.0, 0.6667, 0.5337], ["C", 0.0, 0.1667, 0.5337], ["Si", 0.1667, 0.5, 0.492], ["Si", 0.3333, 0.8333, 0.492], ["Si", 0.1667, 1.0, 0.492], ["Si", 0.3333, 0.3333, 0.492], ["Si", 0.5, 0.6667, 0.492], ["Si", 0.5, 0.1667, 0.492], ["Si", 0.6667, 0.5, 0.492], ["Si", 0.8333, 0.8333, 0.492], ["Si", 0.6667, 1.0, 0.492], ["Si", 0.8333, 0.3333, 0.492], ["Si", 0.0, 0.6667, 0.492], ["Si", 0.0, 0.1667, 0.492], ["C", 0.1667, 0.6667, 0.4781], ["C", 0.3333, 0.0, 0.4781], ["C", 0.1667, 0.1667, 0.4781], ["C", 0.3333, 0.5, 0.4781], ["C", 0.5, 0.8333, 0.4781], ["C", 0.5, 0.3333, 0.4781], ["C", 0.6667, 0.6667, 0.4781], ["C", 0.8333, 0.0, 0.4781], ["C", 0.6667, 0.1667, 0.4781], ["C", 0.8333, 0.5, 0.4781], ["C", 0.0, 0.8333, 0.4781], ["C", 0.0, 0.3333, 0.4781], ["Si", 0.1667, 0.6667, 0.4366], ["Si", 0.3333, 0.0, 0.4366], ["Si", 0.1667, 0.1667, 0.4366], ["Si", 0.3333, 0.5, 0.4366], ["Si", 0.5, 0.8333, 0.4366], ["Si", 0.5, 0.3333, 0.4366], ["Si", 0.6667, 0.6667, 0.4366], ["Si", 0.8333, 0.0, 0.4366], ["Si", 0.6667, 0.1667, 0.4366], ["Si", 0.8333, 0.5, 0.4366], ["Si", 0.0, 0.8333, 0.4366], ["Si", 0.0, 0.3333, 0.4366], ["C", 1.0, 0.5, 0.4229], ["C", 0.1667, 0.8333, 0.4229], ["C", 0.0, 0.0, 0.4229], ["C", 0.1667, 0.3333, 0.4229], ["C", 0.3333, 0.6667, 0.4229], ["C", 0.3333, 0.1667, 0.4229], ["C", 0.5, 0.5, 0.4229], ["C", 0.6667, 0.8333, 0.4229], ["C", 0.5, 1.0, 0.4229], ["C", 0.6667, 0.3333, 0.4229], ["C", 0.8333, 0.6667, 0.4229], ["C", 0.8333, 0.1667, 0.4229], ["Si", 1.0, 0.5, 0.3813], ["Si", 0.1667, 0.8333, 0.3813], ["Si", 0.0, 0.0, 0.3813], ["Si", 0.1667, 0.3333, 0.3813], ["Si", 0.3333, 0.6667, 0.3813], ["Si", 0.3333, 0.1667, 0.3813], ["Si", 0.5, 0.5, 0.3813], ["Si", 0.6667, 0.8333, 0.3813], ["Si", 0.5, 1.0, 0.3813], ["Si", 0.6667, 0.3333, 0.3813], ["Si", 0.8333, 0.6667, 0.3813], ["Si", 0.8333, 0.1667, 0.3813], ["C", 0.1667, 0.6667, 0.3674], ["C", 0.3333, 0.0, 0.3674], ["C", 0.1667, 0.1667, 0.3674], ["C", 0.3333, 0.5, 0.3674], ["C", 0.5, 0.8333, 0.3674], ["C", 0.5, 0.3333, 0.3674], ["C", 0.6667, 0.6667, 0.3674], ["C", 0.8333, 0.0, 0.3674], ["C", 0.6667, 0.1667, 0.3674], ["C", 0.8333, 0.5, 0.3674], ["C", 0.0, 0.8333, 0.3674], ["C", 0.0, 0.3333, 0.3674], ["H", 0.1667, 0.6667, 0.3438], ["H", 0.3333, 0.0, 0.3438], ["H", 0.1667, 0.1667, 0.3438], ["H", 0.3333, 0.5, 0.3438], ["H", 0.5, 0.8333, 0.3438], ["H", 0.5, 0.3333, 0.3438], ["H", 0.6667, 0.6667, 0.3438], ["H", 0.8333, 0.0, 0.3438], ["H", 0.6667, 0.1667, 0.3438], ["H", 0.8333, 0.5, 0.3438], ["H", 0.0, 0.8333, 0.3438], ["H", 0.0, 0.3333, 0.3438], ["Si", 0.9981, 0.4927, 0.9987], ["Si", 0.1662, 0.8383, 0.9992], ["Si", 0.9928, 0.9953, 0.0016], ["Si", 0.1658, 0.3259, 0.9987], ["Si", 0.3289, 0.6661, 0.9984], ["Si", 0.3341, 0.1646, 0.002], ["Si", 0.4965, 0.5007, 0.0007], ["Si", 0.665, 0.8313, 0.0008], ["Si", 0.501, 0.0003, 0.999], ["Si", 0.6703, 0.341, 0.9983], ["Si", 0.8327, 0.6651, 0.0009], ["Si", 0.8333, 0.1617, 0.0008], ["C", 0.1637, 0.6673, 0.0119], ["C", 0.3352, 0.9985, 0.0143], ["C", 0.1647, 0.162, 0.014], ["C", 0.3283, 0.4984, 0.0129], ["C", 0.4976, 0.8316, 0.0128], ["C", 0.5008, 0.3347, 0.0133], ["C", 0.6652, 0.6653, 0.0141], ["C", 0.8292, 0.9969, 0.0158], ["C", 0.6677, 0.1699, 0.0118], ["C", 0.8348, 0.4999, 0.014], ["C", 0.9986, 0.832, 0.0139], ["C", 0.0009, 0.328, 0.0135], ["Si", 0.1659, 0.667, 0.0544], ["Si", 0.3337, 0.999, 0.0555], ["Si", 0.1658, 0.1659, 0.0554], ["Si", 0.3316, 0.4996, 0.0549], ["Si", 0.4992, 0.8328, 0.0549], ["Si", 0.5009, 0.3338, 0.0552], ["Si", 0.6664, 0.6665, 0.0555], ["Si", 0.8326, 0.9995, 0.0562], ["Si", 0.6669, 0.1678, 0.0546], ["Si", 0.8336, 0.4996, 0.0552], ["Si", 0.9999, 0.8328, 0.0554], ["Si", 0.0005, 0.3322, 0.055], ["C", 0.1667, 0.5, 0.0691], ["C", 0.3333, 0.8333, 0.0691], ["C", 0.1667, 1.0, 0.0691], ["C", 0.3333, 0.3333, 0.0691], ["C", 0.5, 0.6667, 0.0691], ["C", 0.5, 0.1667, 0.0691], ["C", 0.6667, 0.5, 0.0691], ["C", 0.8333, 0.8333, 0.0691], ["C", 0.6667, 1.0, 0.0691], ["C", 0.8333, 0.3333, 0.0691], ["C", 0.0, 0.6667, 0.0691], ["C", 0.0, 0.1667, 0.0691], ["Si", 0.1667, 0.5, 0.1108], ["Si", 0.3333, 0.8333, 0.1108], ["Si", 0.1667, 1.0, 0.1108], ["Si", 0.3333, 0.3333, 0.1108], ["Si", 0.5, 0.6667, 0.1108], ["Si", 0.5, 0.1667, 0.1108], ["Si", 0.6667, 0.5, 0.1108], ["Si", 0.8333, 0.8333, 0.1108], ["Si", 0.6667, 1.0, 0.1108], ["Si", 0.8333, 0.3333, 0.1108], ["Si", 0.0, 0.6667, 0.1108], ["Si", 0.0, 0.1667, 0.1108], ["C", 0.1667, 0.6667, 0.1246], ["C", 0.3333, 0.0, 0.1246], ["C", 0.1667, 0.1667, 0.1246], ["C", 0.3333, 0.5, 0.1246], ["C", 0.5, 0.8333, 0.1246], ["C", 0.5, 0.3333, 0.1246], ["C", 0.6667, 0.6667, 0.1246], ["C", 0.8333, 0.0, 0.1246], ["C", 0.6667, 0.1667, 0.1246], ["C", 0.8333, 0.5, 0.1246], ["C", 0.0, 0.8333, 0.1246], ["C", 0.0, 0.3333, 0.1246], ["Si", 0.1667, 0.6667, 0.1662], ["Si", 0.3333, 0.0, 0.1662], ["Si", 0.1667, 0.1667, 0.1662], ["Si", 0.3333, 0.5, 0.1662], ["Si", 0.5, 0.8333, 0.1662], ["Si", 0.5, 0.3333, 0.1662], ["Si", 0.6667, 0.6667, 0.1662], ["Si", 0.8333, 0.0, 0.1662], ["Si", 0.6667, 0.1667, 0.1662], ["Si", 0.8333, 0.5, 0.1662], ["Si", 0.0, 0.8333, 0.1662], ["Si", 0.0, 0.3333, 0.1662], ["C", 1.0, 0.5, 0.1799], ["C", 0.1667, 0.8333, 0.1799], ["C", 0.0, 0.0, 0.1799], ["C", 0.1667, 0.3333, 0.1799], ["C", 0.3333, 0.6667, 0.1799], ["C", 0.3333, 0.1667, 0.1799], ["C", 0.5, 0.5, 0.1799], ["C", 0.6667, 0.8333, 0.1799], ["C", 0.5, 1.0, 0.1799], ["C", 0.6667, 0.3333, 0.1799], ["C", 0.8333, 0.6667, 0.1799], ["C", 0.8333, 0.1667, 0.1799], ["Si", 1.0, 0.5, 0.2215], ["Si", 0.1667, 0.8333, 0.2215], ["Si", 0.0, 0.0, 0.2215], ["Si", 0.1667, 0.3333, 0.2215], ["Si", 0.3333, 0.6667, 0.2215], ["Si", 0.3333, 0.1667, 0.2215], ["Si", 0.5, 0.5, 0.2215], ["Si", 0.6667, 0.8333, 0.2215], ["Si", 0.5, 1.0, 0.2215], ["Si", 0.6667, 0.3333, 0.2215], ["Si", 0.8333, 0.6667, 0.2215], ["Si", 0.8333, 0.1667, 0.2215], ["C", 0.1667, 0.6667, 0.2354], ["C", 0.3333, 0.0, 0.2354], ["C", 0.1667, 0.1667, 0.2354], ["C", 0.3333, 0.5, 0.2354], ["C", 0.5, 0.8333, 0.2354], ["C", 0.5, 0.3333, 0.2354], ["C", 0.6667, 0.6667, 0.2354], ["C", 0.8333, 0.0, 0.2354], ["C", 0.6667, 0.1667, 0.2354], ["C", 0.8333, 0.5, 0.2354], ["C", 0.0, 0.8333, 0.2354], ["C", 0.0, 0.3333, 0.2354], ["H", 0.1667, 0.6667, 0.2589], ["H", 0.3333, 0.0, 0.2589], ["H", 0.1667, 0.1667, 0.2589], ["H", 0.3333, 0.5, 0.2589], ["H", 0.5, 0.8333, 0.2589], ["H", 0.5, 0.3333, 0.2589], ["H", 0.6667, 0.6667, 0.2589], ["H", 0.8333, 0.0, 0.2589], ["H", 0.6667, 0.1667, 0.2589], ["H", 0.8333, 0.5, 0.2589], ["H", 0.0, 0.8333, 0.2589], ["H", 0.0, 0.3333, 0.2589], ["Si", 0.4733, 0.0386, 0.6754], ["O", 0.0809, 0.805, 0.8977], ["O", 0.5062, 0.0042, 0.9632], ["O", 0.5983, 0.0394, 0.8296], ["O", 0.5283, 0.2339, 0.8111], ["O", 0.3351, 0.1568, 0.9664], ["O", 0.6401, 0.3465, 0.6378], ["Si", 0.2949, 0.3227, 0.7151], ["Si", 0.8446, 0.0142, 0.6513], ["Si", 0.9609, 0.1042, 0.7164], ["Si", 0.5751, 0.1162, 0.8023], ["O", 0.3568, 0.5766, 0.8442], ["O", 0.6115, 0.7766, 0.8156], ["O", 0.8855, 0.5385, 0.9205], ["O", 0.9451, 0.4713, 0.7664], ["O", 0.3618, 0.0282, 0.92], ["O", 0.9846, 0.0059, 0.6376], ["O", 0.4918, 0.5092, 0.9654], ["O", 0.2974, 0.7432, 0.7432], ["Si", 0.1795, 0.5182, 0.6519], ["O", 0.1674, 0.3043, 0.9625], ["O", 0.8584, 0.2659, 0.8684], ["O", 0.4885, 0.4595, 0.6404], ["O", 0.538, 0.2176, 0.6807], ["La", 0.829, 0.491, 0.6744], ["O", 0.3743, 0.3181, 0.6857], ["O", 0.9873, 0.4626, 0.9643], ["La", 0.0614, 0.7347, 0.793], ["O", 0.6972, 0.8677, 0.6405], ["O", 0.1718, 0.8727, 0.9632], ["O", 0.6454, 0.1107, 0.9108], ["O", 0.1822, 0.9402, 0.7651], ["O", 0.5624, 0.8382, 0.7563], ["O", 0.8528, 0.6754, 0.6411], ["O", 0.8927, 0.357, 0.7044], ["O", 0.0784, 0.1103, 0.7814], ["O", 0.8814, 0.4348, 0.8212], ["O", 0.5724, 0.9995, 0.6967], ["Si", 0.0455, 0.1838, 0.8099], ["La", 0.0869, 0.8962, 0.6764], ["O", 0.0894, 0.273, 0.9074], ["O", 0.0597, 0.8565, 0.829], ["Si", 0.5139, 0.2778, 0.8454], ["O", 0.6992, 0.7249, 0.7234], ["La", 0.9065, 0.3048, 0.9242], ["O", 0.3602, 0.3339, 0.9205], ["O", 0.1934, 0.2742, 0.8296], ["O", 0.8317, 0.1307, 0.9644], ["O", 0.4152, 0.5933, 0.9167], ["Si", 0.4407, 0.6685, 0.8139], ["Si", 0.8241, 0.9789, 0.9496], ["O", 0.8531, 0.1104, 0.7397], ["Si", 0.3308, 0.6774, 0.9269], ["Si", 0.4981, 0.0041, 0.9272], ["O", 0.8276, 0.66, 0.9649], ["Si", 0.4174, 0.8372, 0.7676], ["O", 0.6798, 0.845, 0.9646], ["O", 0.3481, 0.4845, 0.7261], ["O", 0.7323, 0.2145, 0.7839], ["O", 0.4965, 0.0076, 0.6408], ["Si", 0.4696, 0.3055, 0.6576], ["O", 0.0111, 0.3042, 0.7957], ["O", 0.167, 0.6144, 0.913], ["La", 0.7232, 0.0142, 0.8677], ["O", 0.3232, 0.6708, 0.9625], ["Si", 0.2474, 0.0225, 0.9437], ["O", 0.8504, 0.7013, 0.7642], ["O", 0.9314, 0.6994, 0.7068], ["O", 0.3554, 0.7465, 0.799], ["O", 0.1135, 0.2571, 0.7094], ["O", 0.9635, 0.9831, 0.9659], ["O", 0.913, 0.0571, 0.8274], ["O", 0.4688, 0.4028, 0.8434], ["La", 0.6906, 0.2193, 0.7286], ["O", 0.0266, 0.506, 0.6384], ["O", 0.3884, 0.138, 0.8609], ["O", 0.1517, 0.0778, 0.9254], ["O", 0.8417, 0.1545, 0.6383], ["O", 0.1615, 0.828, 0.6374], ["Si", 0.4781, 0.4955, 0.9302], ["O", 0.9728, 0.5475, 0.8703], ["Si", 0.7582, 0.5257, 0.9422], ["Si", 0.7932, 0.6435, 0.7303], ["O", 0.6398, 0.5322, 0.9204], ["O", 0.3233, 0.6542, 0.6371], ["O", 0.1691, 0.3681, 0.6392], ["O", 0.4405, 0.8398, 0.915], ["O", 0.3938, 0.5105, 0.797], ["Si", 0.8912, 0.3543, 0.7921], ["O", 0.4734, 0.009, 0.7754], ["O", 0.6764, 0.3615, 0.8602], ["O", 0.8782, 0.0226, 0.686], ["O", 0.3436, 0.1715, 0.638], ["O", 0.0261, 0.0028, 0.7292], ["Si", 0.8429, 0.3987, 0.8561], ["O", 0.6849, 0.373, 0.9616], ["O", 0.2916, 0.2106, 0.7403], ["O", 0.7063, 0.47, 0.7228], ["La", 0.4981, 0.7353, 0.7085], ["Si", 0.035, 0.6409, 0.9007], ["Si", 0.1566, 0.0661, 0.7552], ["O", 0.3114, 0.9598, 0.6876], ["La", 0.7783, 0.8741, 0.777], ["O", 0.8264, 0.9914, 0.915], ["Si", 0.1897, 0.2492, 0.9296], ["La", 0.1132, 0.4822, 0.7313], ["O", 0.1985, 0.5604, 0.6854], ["Si", 0.3462, 0.4284, 0.8295], ["La", 0.1484, 0.0015, 0.868]]}, "definitions": "The barrier for holes is the channel's valence edge less the insulator's, and that for electrons is the insulator's conduction edge less the channel's. By our own rule, the glass's valence edge passes over one filled level for every 20 anions, which in oxides usually puts it 0.2 to 0.7 eV under the highest, and with nitrogen can put it further. Its conduction edge passes over up to as many empty levels that are spread over fewer than ten atoms.", "run_times": ["r²SCAN and HSE06 on the channel's crystal (8 atoms): 8 s on 16 vCPUs (Intel Xeon).", "melt, quench and vibrations of the glass with PET-MAD, 6 runs (114 atoms): 1,766 to 1,977 s each on 4 vCPUs (AMD EPYC).", "r²SCAN relaxation of the glass in the DFT code, 6 runs (114 atoms): 134 to 541 s each on 16 vCPUs (AMD EPYC, Intel Xeon).", "levels of the glass in the DFT code, once with HSE06 and twice with dielectric-dependent PBE0, 6 runs (114 atoms): 305 to 503 s each on 16 vCPUs (AMD EPYC, Intel Xeon).", "melt and quench of the insulator on the channel with PET-MAD, 10 runs (277 atoms): 1,100 to 1,581 s each on 16 vCPUs (AMD EPYC).", "r²SCAN relaxation of the stack in the DFT code, 10 runs (373 atoms): 198 to 495 s each on 16 vCPUs (AMD EPYC, Intel Xeon)."]}